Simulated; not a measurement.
{"formula": "Sr4V2O9", "space_group": "P-3c1", "property": "Seebeck coefficient against doping and temperature", "of": {"carriers": "electrons"}, "method": {"name": "Boltzmann equation at a constant relaxation time, on r²SCAN's bands with spin–orbit coupling", "program": "The DFT code and BoltzTraP2 26.3.1", "known_error": "In our only tests with gaps over 1 eV in r²SCAN, on three oxides and TiCoSb, whose gaps reach 2.2 eV, it fell short of all 14 measured coefficients, typically by a third. Our checks add no k-points between the lines that a note describes, so a value can occasionally be off by several times what they show, above all where many bands cross near an edge, as in a supercell."}, "notes": ["Each mass is that of one parabolic band with as many electrons and the same conductivity or Seebeck coefficient.", "The values without an axis are for grains of all orientations side by side.", "While one sign of carrier conducts, the coefficient depends on how the relaxation time changes with energy, and not on its length. The second set of values has scattering in proportion to the density of states, which in doped crystals missed measurements by more, nearly always falling short, and sometimes had the wrong sign.", "Doping only moves the Fermi level in the static crystal's bands, which is crude at 10²¹ per cm³. Phonon drag and polarons are left out, and whether the crystal can be so doped or so heated isn't calculated.", "The remaining notes are on the crystal's structure and ground state.", "In our tests on thirteen oxides of pentavalent V, the gap in r²SCAN was from 13% narrower than the measured one to 30% wider, and more often wider."], "caution": "Some of these results are doubtful; see the notes after them.", "values": {"net_doping_per_cm3": [1e+18, 1e+19, 1e+20, 1e+21], "seebeck_coefficient_microvolt_per_K": {"300 K": [-789, -590, -392, -191], "600 K": [-840, -641, -443, -244], "900 K": [-875, -676, -478, -280]}, "seebeck_coefficient_with_scattering_by_density_of_states_microvolt_per_K": {"300 K": [-783, -585, -387, -189], "600 K": [-846, -648, -450, -252], "900 K": [-889, -690, -492, -295]}, "seebeck_coefficient_by_axis_microvolt_per_K": {"a": {"300 K": [-787, -589, -390, -190], "600 K": [-831, -633, -434, -235], "900 K": [-862, -664, -466, -267]}, "c": {"300 K": [-790, -591, -393, -191], "600 K": [-844, null, null, null], "900 K": [null, null, null, null]}}, "conductivity_over_relaxation_time_1e18_per_ohm_m_s": {"300 K": [0.0019, 0.019, 0.19, 1.7], "600 K": [0.0011, 0.011, 0.11, 1.1], "900 K": [0.00085, 0.0085, 0.084, 0.81]}, "conductivity_over_relaxation_time_by_axis_1e18_per_ohm_m_s": {"a": {"300 K": [0.001, 0.01, 0.1, 0.93], "600 K": [0.0006, 0.006, 0.059, 0.55], "900 K": [0.00042, 0.0042, 0.042, 0.4]}, "c": {"300 K": [0.0037, 0.037, 0.37, 3.3], "600 K": [0.0022, null, null, null], "900 K": [null, null, null, null]}}, "fermi_level_above_the_conduction_band_bottom_eV": {"300 K": [-0.2, -0.14, -0.08, -0.01], "600 K": [-0.43, -0.32, -0.2, -0.07], "900 K": [-0.68, -0.51, -0.33, -0.14]}, "conductivity_mass_in_electron_masses": {"300 K": [15, 15, 15, 16], "600 K": [25, 25, 25, 27], "900 K": [33, 33, 33, 35]}, "seebeck_mass_in_electron_masses": {"300 K": [9.9, 9.8, 9.8, 8.8], "600 K": [7.3, 7.3, 7.3, 7.0], "900 K": [6.4, 6.4, 6.4, 6.2]}, "highest_power_factor_over_relaxation_time_1e10_W_per_m_K2_s": {"300 K": 6.3, "600 K": 6.3, "900 K": 6.3}, "doping_at_that_power_factor_per_cm3": {"300 K": 1e+21, "600 K": 1e+21, "900 K": 1e+21}, "seebeck_coefficient_at_that_power_factor_microvolt_per_K": {"300 K": -194, "600 K": -244, "900 K": -280}, "gap_of_these_bands_eV": 2.24}, "structure": {"cell": {"a": 5.773, "c": 14.731}, "sites": [["Sr", "4d", "1/3", "2/3", 0.035], ["Sr", "4d", "1/3", "2/3", 0.2995], ["V", "4c", 0, 0, 0.1499], ["O", "6f", 0.243, 0, 0.25], ["O", "12g", 0.0472, 0.2957, 0.9062]], "relaxed_in": "r²SCAN", "starting_structure": "a guess, made by putting other elements into a known structure and scaling its cell"}, "ground_state": {"method": "r²SCAN", "program": "dft", "energy_above_hull_meV_per_atom": 233, "magnetic_order": "none"}, "notes_on_the_results": {"notes": ["The electrons are so heavy that they may hop rather than move in bands, which the calculation assumes.", "The bands have a gap of 2.24 eV, against a gap of 2.25 eV without spin–orbit coupling.", "The sums count the calculated bands' states within 1.2 eV of the band edges, with BoltzTraP2's limit on the Fermi function's argument (fd._FD_XMAX) set to 60. For the second set, our script finds the mean squared velocity at each energy in bins of 0.005 meV, on up to eight randomly shifted k-meshes.", "BoltzTraP2 interpolated the bands from 255 k-points that symmetry leaves distinct, and misses further points near the edges by about 1 meV. The crystal's lattice planes lie up to 14.7 Å apart, so each k-point near a band edge was put on a line of 16 across the zone, at right angles to those planes. As a check, the sums were repeated with lines of half as many, and with a Fourier series that is smoother from one line to the next, each time with other random shifts. That changes the given tables of Seebeck coefficients and conductivities by 5% or less, with a coefficient's size taken as at least 86 μV/K and at most 500. Any that it changes by over 5%, or doesn't give, is null, as is an axis's coefficient wherever its conductivity is. So is any mass or power factor that rests on one, or itself changes by over 10%, or whose best doping isn't settled.", "The highest power factor is sought among the dopings of 10¹⁷ to 10²¹ per cm³ that give the coefficient the carriers' own sign, and leave the Fermi level within 0.5 eV of the gap. At 600 and 900 K it is still rising at one of those limits."]}, "run_times": {"this_property": ["r²SCAN+SOC single point with band energies, 2 runs (30 atoms, 36 k-points): 20 s (bands at 19 k-points) and 46 s (bands at 40 k-points) on 16 vCPUs (AMD EPYC).", "r²SCAN+SOC single point with band energies, 2 runs (30 atoms, 36 k-points, bands at 121 k-points): 1.9 to 5.1 min each on 16 vCPUs (Intel Xeon).", "BoltzTraP2, band interpolation and Boltzmann transport, 3 runs (30 atoms, 26 bands): from 17 s (131 irreducible k-points) to 24 s (255 irreducible k-points) on 4 vCPUs (AMD EPYC), summing to 65 s.", "Together these used 2.2 vCPU-hours."]}}